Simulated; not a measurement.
{"formula": "SiO2", "space_group": "P3_221", "property": "quasiparticle band gap", "method": {"name": "G₀W₀ from r²SCAN, without phonons or spin–orbit coupling", "program": "dft", "known_error": "In our tests on 11 crystals to which it gave over 7 eV, G₀W₀ from r²SCAN missed the measured band gap by 0.45 eV on average and by up to 0.9, and was too wide in all five oxides and too narrow in three of four fluorides."}, "notes": ["Excitons absorb light below this gap: by some tens of meV in a covalent semiconductor, by up to several tenths of an eV in an oxide, and by 1 to 4 eV where molecular ions or separate groups, such as NO₂⁻ or VO₄³⁻, hold them.", "The DFT code gives the quasiparticle levels, and our own scripts extrapolate them in plane waves and k-points and interpolate them onto a denser mesh of k-points.", "Coordinates of k are in the reciprocal axes of the conventional cell."], "values": {"band_gap_eV": 9.75, "gap_type": "indirect", "valence_top_at": "K", "conduction_bottom_at": "Γ", "least_direct_gap_eV": 10.06, "least_direct_gap_at": "near k = (0, 0, 0.06)", "numerical_error_eV": 0.1, "quasiparticle_weight_at_valence_top": 0.82, "quasiparticle_weight_at_conduction_bottom": 0.88, "gap_between_the_same_states_in_r²SCAN_eV": 6.6, "gap_between_the_same_states_with_bare_exchange_eV": 16.4}, "measured": ["Measured: band gap 9.0 eV (quartz, approximate).", "Measured on SiO2 (P42/mnm): optical gap 8.75 eV (single crystal, 290 K, optical absorption threshold)."], "structure": {"cell": {"a": 4.922, "c": 5.417}, "sites": [["Si", "3a", 0.4692, 0, "2/3"], ["O", "6c", 0.1446, 0.7313, 0.5485]], "relaxed_in": "r²SCAN", "starting_structure": "a measured one from the Crystallography Open Database"}, "ground_state": {"method": "r²SCAN", "program": "dft", "energy_above_hull_meV_per_atom": 0, "band_gap_eV": 6.6, "magnetic_order": "none"}, "notes_on_the_results": {"notes": ["On 72 k-points, with the screening and the empty bands cut off at 100 eV, G₀W₀'s gap is an unconverged 9.07 eV. Extrapolating the mesh, from 18 and 72 points, changes that by −0.01 eV. Extrapolating the basis, by runs with harder PAW files and cutoffs of up to 260 eV on a coarser mesh, and by a remainder that is fitted to higher cutoffs in small cells, changes it by +0.69 eV. The numerical error is about ±0.10 eV, mostly from the basis."]}, "run_times": {"this_property": ["G₀W₀@r²SCAN quasiparticle energies with their ground state, 6 runs (9 atoms): from 16 s (9 k-points, 282 bands, 100 eV screening cutoff) to 5.8 min (9 k-points, 1,106 bands, 260 eV screening cutoff) on 4 vCPUs, summing to 13 min.", "r²SCAN single point with band energies (9 atoms, 5×5×5 k-mesh, bands at 12 k-points): 4 s on 4 vCPUs (AMD EPYC).", "Together these used 52 vCPU-minutes."]}}